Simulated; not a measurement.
{"formula": "CsAgHfTe3", "space_group": "P2_1/m", "property": "point defect", "of": {"defect": "Ag vacancy"}, "method": {"name": "HSE06 supercell at one k-point, with the atoms held where r²SCAN+rVV10 left them after a search in PBEsol, and corrected for its size", "program": "VASP 6.6.1, with our DFT code for the band gap and the permittivities, and pydefect 0.10.1 for the correction"}, "notes": ["Charges from +1 to −1 were calculated, in a supercell of 48 atoms whose images lie 11.3 Å apart. There, at one mean-value k-point, away from Γ, VASP relaxed seven defect structures with PBEsol, and then, with r²SCAN+rVV10, the best at each charge that the defect held. A relaxation stops, often at its first step in the second functional, once it is predicted to gain under 4 meV more in the first or 8 meV in the second, and that gain is counted. One that runs out of steps may have up to 50 meV left. The size correction (after Kumagai and Oba) uses a static permittivity of 8 to 24 by axis, from our DFT code's perturbation theory with r²SCAN. That functional gives this crystal a direct gap of only 0.49 eV, so the permittivity is a rough one, from a coarse k-mesh that avoids the points of high symmetry.", "A shallow level's depth isn't the hybrid's own, since the model takes its mass and permittivity from the study in r²SCAN.", "The remaining notes are on the crystal's structure and ground state.", "r²SCAN+rVV10 puts Cu's and Ag's filled d levels too high, so such a compound's gap is typically 0.6 to 1.1 eV too narrow, and can close.", "With spin–orbit coupling a gap in r²SCAN+rVV10 is usually too narrow, so it needn't be nearer the real one than the gap without."], "structure": {"cell": {"a": 9.495, "b": 4.231, "c": 10.968, "beta": 113.51}, "sites": [["Cs", "2e", 0.2496, 0.25, 0.2774], ["Ag", "2e", 0.0723, 0.25, 0.6004], ["Hf", "2e", 0.6935, 0.25, 0.1632], ["Te", "2e", 0.1119, 0.25, 0.8663], ["Te", "2e", 0.5338, 0.25, 0.8705], ["Te", "2e", 0.7472, 0.25, 0.4348]], "relaxed_in": "r²SCAN+rVV10", "starting_structure": "a calculated one, made by putting other elements into a structure from the Materials Project or the Crystallography Open Database and relaxing it with the learned potential PET-OMat"}, "values": {"host_band_gap_eV": 0.77, "stable_charges": [0, -1], "transition_levels": [{"charges": "0/-1", "above_valence_band_eV": 0.03, "below_conduction_band_eV": 0.74, "kind": "shallow acceptor"}]}, "ground_state": {"method": "r²SCAN+rVV10", "program": "our DFT code", "energy_above_hull_meV_per_atom": 0, "magnetic_order": "none"}, "notes_on_the_results": {"notes": ["VASP then ran HSE06 on two of the defect's structures and on the perfect cell, with the atoms held. Those are the states that were stable in r²SCAN or might become so, and the hybrid hasn't tested any other charge. The valence-band top is the perfect cell's highest level, moved by r²SCAN's step from its k-point to the true top, and the gap of 0.8 eV is HSE06's by our DFT code. These values leave out spin–orbit coupling, which narrows the ground state's gap by 0.13 eV.", "As the Fermi level rises through the gap, the defect's charge goes from 0 to −1. (0/−1) is shallow: no deeper state of its hole was found, and a hydrogen-like model with a calculated band mass of 0.41 free-electron masses binds it by roughly 0.031 eV. No positive state was found to be stable in the gap.", "Counting from the valence-band top, the study from r²SCAN+rVV10's energies, in the same gap, has (0/−1) shallow, about 0.031 eV from the valence-band top by a hydrogen-like model.", "At a charge of −1, its 4 nearest Te (at first 2.79 to 2.89 Å away) move about 0.1 Å inwards, its 2 nearest Ag (at first 2.97 Å away) move by under 0.05 Å on average, and its 2 nearest Hf (at first 3.40 Å away) move about 0.05 Å inwards."], "on_the_method": {"known_error": "This sort of defect wasn't checked systematically, but donors' levels deeper than 0.1 eV were 0.3 eV from measured ones on average, and anion vacancies' 0.5 eV."}}, "run_times": {"this_property": ["Our DFT code, r²SCAN single point (12 atoms, 24 k-points): 13 s on 4 vCPUs (Intel Xeon).", "Our DFT code, r²SCAN single point (12 atoms, 120 k-points): 12 s on 16 vCPUs (Intel Xeon).", "Our DFT code, r²SCAN single point with band energies (12 atoms, 60 k-points, bands at 118 k-points): 37 s on 16 vCPUs (Intel Xeon).", "Our DFT code, r²SCAN single point with band energies, 2 runs (12 atoms): 26 s (48 k-points, bands at 4 k-points) and 41 s (60 k-points, bands at 21 k-points) on 4 vCPUs (Intel Xeon).", "Our DFT code, HSE06 single point, 2 runs (12 atoms, 48 k-points): 2.1 to 2.3 min each on 32 vCPUs (Intel Xeon).", "Our DFT code, r²SCAN DFPT permittivity and Born charges with their ground state (12 atoms, 30 k-points): 3.0 min on 16 vCPUs (AMD EPYC).", "Our DFT code, r²SCAN DFPT Γ-point phonons with their ground state (12 atoms, 30 k-points): 29 min on 16 vCPUs (Intel Xeon).", "pydefect, finite-size charge corrections, 8 runs: 2 to 4 s each on 4 vCPUs (Intel Xeon), summing to 18 s.", "Its runs, timed or not, include those on the perfect crystal, and the semilocal search for the defect's structures."]}}